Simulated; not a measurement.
{"formula": "C13H12ClNO3S", "space_group": "P-1", "property": "relaxed structure and formation energy", "method": {"name": "r²SCAN+rVV10", "program": "dft", "known_error": "On molecular and organic crystals with hydrogen in our tests, none with a Hubbard U, it put 14 formation energies 0.1 eV per atom below their measured enthalpies, and made volumes 5% too small, on average. Its competing phases and elements may have used any of our builds. Put on one zero, their energies agreed within 0.13 meV per atom in nine of ten, but about one magnetic run in fifty ended in another state."}, "notes": ["The hull is built from a list of measured and predicted phases of these elements, in the same method. Most of those were relaxed by a learned potential and then loosely by DFT, which in a few left the potential's cell as it was.", "The formation energy leaves out zero-point energy, which matters with so much hydrogen, and in our tests those of compounds rich in N–H bonds lay 0.06 to 0.19 eV per atom below their measured enthalpies.", "The cohesive energy is relative to free atoms, and not to free molecules.", "An organic compound can lie far above the hull and still keep, since its bonds change only over high barriers.", "The groups are judged by their atoms' distances, and leave out bonds to metals.", "A label such as C1 counts that element's sites, in the structure's order.", "The formation energy is relative to graphite, H₂ molecules, O₂ molecules, N₂ molecules, orthorhombic S₈ and Cl₂ molecules.", "Our list of phases has no other structure of this formula, so none was compared.", "In a crystal of molecules, the gap in r²SCAN+rVV10 was typically 35 to 45% narrower than by G₀W₀ in our tests."], "structure": {"cell": {"a": 7.975, "b": 8.678, "c": 10.484, "alpha": 77, "beta": 75.77, "gamma": 66.89}, "sites": [["C", "2i", 0.0148, 0.1219, 0.3349], ["C", "2i", 0.0807, 0.2757, 0.5151], ["C", "2i", 0.0997, 0.6833, 0.5022], ["C", "2i", 0.1303, 0.7627, 0.5913], ["C", "2i", 0.1946, 0.0837, 0.3524], ["C", "2i", 0.1923, 0.4848, 0.1203], ["C", "2i", 0.227, 0.1592, 0.4431], ["C", "2i", 0.2172, 0.3665, 0.0403], ["C", "2i", 0.241, 0.6247, 0.0626], ["C", "2i", 0.2871, 0.39, 0.9051], ["C", "2i", 0.2788, 0.1313, 0.872], ["C", "2i", 0.3161, 0.6487, 0.9288], ["C", "2i", 0.3383, 0.532, 0.8489], ["H", "2i", 0.0151, 0.9393, 0.7315], ["H", "2i", 0.1081, 0.3326, 0.5861], ["H", "2i", 0.137, 0.466, 0.2255], ["H", "2i", 0.1353, 0.1568, 0.9224], ["H", "2i", 0.2153, 0.5943, 0.4459], ["H", "2i", 0.1776, 0.2578, 0.0846], ["H", "2i", 0.3096, -0.0084, 0.298], ["H", "2i", 0.3665, 0.1261, 0.4586], ["H", "2i", 0.3057, 0.0666, 0.7876], ["H", "2i", 0.3614, 0.7544, 0.8874], ["H", "2i", 0.3719, 0.0528, 0.942], ["H", "2i", 0.448, 0.4413, 0.6694], ["O", "2i", 0.3125, 0.2847, 0.8187], ["O", "2i", 0.3548, 0.8547, 0.6703], ["O", "2i", 0.4803, 0.6837, 0.4846], ["N", "2i", 0.422, 0.544, 0.7135], ["S", "2i", 0.3582, 0.7209, 0.6092], ["Cl", "2i", 0.2152, 0.7742, 0.1596]], "relaxed_in": "r²SCAN+rVV10", "before_relaxation": {"source": "a measured one from the Crystallography Open Database", "space_group": "P-1", "cell": {"a": 8.22, "b": 8.94, "c": 10.554, "alpha": 77.21, "beta": 76.37, "gamma": 66.41}, "sites": [["C", "2i", 0.0039, 0.1158, 0.3306], ["C", "2i", 0.0824, 0.2731, 0.4938], ["C", "2i", 0.0951, 0.6864, 0.5172], ["C", "2i", 0.1308, 0.767, 0.599], ["C", "2i", 0.1805, 0.0782, 0.3436], ["C", "2i", 0.1956, 0.4773, 0.1091], ["C", "2i", 0.2178, 0.1563, 0.4253], ["C", "2i", 0.2263, 0.364, 0.0285], ["C", "2i", 0.2365, 0.6139, 0.0586], ["C", "2i", 0.2954, 0.3902, 0.896], ["C", "2i", 0.3039, 0.1375, 0.8496], ["C", "2i", 0.3104, 0.6421, 0.9273], ["C", "2i", 0.3381, 0.5299, 0.8458], ["H", "2i", 0.0231, 0.9365, 0.7242], ["H", "2i", 0.1101, 0.3254, 0.5481], ["H", "2i", 0.1471, 0.4606, 0.1976], ["H", "2i", 0.1795, 0.1581, 0.8856], ["H", "2i", 0.1878, 0.6073, 0.471], ["H", "2i", 0.2006, 0.2693, 0.063], ["H", "2i", 0.2738, 0, 0.297], ["H", "2i", 0.3365, 0.1296, 0.4341], ["H", "2i", 0.3385, 0.0775, 0.7764], ["H", "2i", 0.3406, 0.7348, 0.8948], ["H", "2i", 0.3766, 0.0738, 0.9161], ["H", "2i", 0.442, 0.4682, 0.6727], ["O", "2i", 0.3291, 0.2882, 0.8066], ["O", "2i", 0.3603, 0.8466, 0.6714], ["O", "2i", 0.467, 0.6853, 0.4876], ["N", "2i", 0.4192, 0.5471, 0.7115], ["S", "2i", 0.3559, 0.7204, 0.612], ["Cl", "2i", 0.2027, 0.7581, 0.1588]]}}, "values": {"formation_energy_eV_per_atom": -0.188, "energy_above_hull_meV_per_atom": 279, "cohesive_energy_eV_per_atom": 4.9, "band_gap_eV": 3.36, "gap_is_direct": false, "least_direct_gap_eV": 3.4, "density_g_per_cm3": 1.54, "volume_Å3_per_atom": 10.32, "magnetic_order": "none", "covalent_groups_of_non_metals_per_formula_unit": {"C13H12ClNO3S": 1}, "dimensions_of_bonding": 0, "is_polar": false, "nearest_neighbours_Å": {"H–N": 1.02, "C–H": 1.08, "C–O": 1.35, "C–C": 1.38, "O–S": 1.44, "C–Cl": 1.74}, "neighbours": {"C1, C2, C3, C5, C6, C7, C8 and C12": "1 H at 1.08 to 1.09 Å and 2 C at 1.38 to 1.39 Å (C–C–C 119 to 121°)", "C4": "2 C at 1.39 Å (122° apart) and 1 S at 1.76 Å", "C9": "2 C at 1.38 and 1.39 Å (122° apart) and 1 Cl at 1.74 Å", "C10": "1 O at 1.35 Å and 2 C at 1.39 and 1.41 Å", "C11": "3 H (2 at 1.09 and 1 at 1.10 Å) and 1 O at 1.42 Å", "C13": "2 C at 1.39 and 1.41 Å and 1 N at 1.41 Å", "H1, H2, H3, H4, H5, H6, H7, H8, H9, H10 and H11": "1 C at 1.08 to 1.10 Å", "H12": "1 N at 1.02 Å, facing 1 O at 1.99 Å (N–H···O 154°)", "O1": "2 C at 1.35 and 1.42 Å (118° apart)", "O2 and O3": "1 S at 1.44 Å", "N": "1 H at 1.02 Å, 1 C at 1.41 Å and 1 S at 1.65 Å (C–N–S 122°)", "S": "2 O at 1.44 Å (119° apart), 1 N at 1.65 Å and 1 C at 1.76 Å", "Cl": "1 C at 1.74 Å"}, "lowest_mixture_of_other_formulas": [{"formula": "C", "share_of_atoms": 0.403}, {"formula": "H2O", "space_group": "R-3", "share_of_atoms": 0.29, "formation_energy_eV_per_atom": -1.067, "structure_is_from": "the Materials Project"}, {"formula": "NH4Cl", "space_group": "P-43m", "share_of_atoms": 0.194, "formation_energy_eV_per_atom": -0.706, "structure_is_from": "the Materials Project"}, {"formula": "CH4", "space_group": "I-43m", "share_of_atoms": 0.081, "formation_energy_eV_per_atom": -0.258, "structure_is_from": "the Materials Project"}, {"formula": "S", "share_of_atoms": 0.032}], "energy_above_that_mixture_meV_per_atom": 279}, "measured": ["Measured at an unlisted temperature: a = 8.220 Å, b = 8.940 Å, c = 10.554 Å, α = 77.21°, β = 76.37° and γ = 66.41° (Acta Crystallographica E, 2010; COD 2227256). The relaxed volume is 6.4% smaller. In the measured cell, the relaxed fractional coordinates put every atom but H within 0.29 Å of its measured place, and every H within 0.47 Å. A measured place of H is often rough, above all where it was found with X-rays, which hardly see H and put it too near the atom that it is bonded to."], "notes_on_the_results": {"notes": ["DFT reaches this structure both by itself and after a learned potential has taken the relaxation's first steps. No distortion of lower symmetry was looked for, except any that an order of spins or orbitals brings, so the crystal may be unstable against one.", "Its volume ends 6% smaller than in the measured structure from which it began. The calculation leaves out thermal and zero-point expansion.", "The strongest bonds, judged by their lengths, form separate C₁₃H₁₂O₃NSCl groups, and the shortest contact between those is H–O at 1.99 Å. Between atoms other than H it is O–N at 2.94 Å.", "No moments survive from a start with parallel spins.", "The band gap is indirect, from the zone-boundary point k = (0, 0.5, 0) to a point near k = (0.23, 0, −0.08). The least direct gap lies at a point near k = (0, 0.28, 0.08). Here k is in the reciprocal axes of the conventional cell."]}, "run_times": {"relaxation_and_ground_state": ["The learned potential PET-MAD, first guess at the structure, which DFT may not use (62 atoms): 46 s on 4 vCPUs (Intel Xeon).", "r²SCAN+rVV10 single point, 2 runs (62 atoms, 18 k-points, spin-polarised): 12 to 15 s each on 16 vCPUs (AMD EPYC).", "r²SCAN+rVV10 relaxation, 3 runs (62 atoms): from 22 s (60 k-points, 2 steps) to 59 s (18 k-points, 18 steps) on 16 vCPUs (AMD EPYC), summing to 1.8 min.", "r²SCAN+rVV10 single point with band energies, 3 runs (62 atoms, 18 k-points): from 13 s (bands at 15 k-points) to 31 s (bands at 87 k-points) on 16 vCPUs (AMD EPYC), summing to 72 s.", "Together these used 59 vCPU-minutes."]}}